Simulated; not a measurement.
{"formula": "K3La2CeS6", "space_group": "C2/m", "property": "relaxed structure and formation energy", "method": {"name": "r²SCAN+rVV10", "program": "dft", "known_error": "On compounds with a large volume per atom in our tests, it missed measured formation enthalpies by 0.06 eV per atom and volumes by 1.7% on average. Its competing phases and elements may have used any of our builds. Put on one zero, their energies agreed within 0.13 meV per atom in nine of ten, but about one magnetic run in fifty ended in another state."}, "notes": ["A learned potential took the relaxation's first steps, and DFT finished it. No distortion of lower symmetry was looked for, except any that an order of spins or orbitals brings, so the crystal may be unstable against one.", "The hull is built from a list of measured and predicted phases of these elements, in the same method. Most of those were relaxed by a learned potential and then loosely by DFT, which in a few left the potential's cell as it was.", "A label such as K1 counts that element's sites, in the structure's order.", "The formation energy is relative to bcc K, double hcp La, fcc Ce and orthorhombic S₈.", "Our list of phases has no other structure of this formula, so none was compared.", "r²SCAN leaves the 4f electron of trivalent Ce at the Fermi level, which can make an insulator a metal. A partly filled 4f shell has several states in r²SCAN, and a calculation can end in one that is up to 0.1 eV per atom above the lowest.", "r²SCAN+rVV10 can choose the wrong magnetic order, or give one to a crystal that really has none.", "The moment on Ce is the spin alone, without the orbital moment, which opposes the spin and is usually larger."], "caution": "Some of these results are doubtful; see the notes after them.", "values": {"formation_energy_eV_per_atom": -2.184, "energy_above_hull_meV_per_atom": 0, "cohesive_energy_eV_per_atom": 5.02, "band_gap_eV": 0.89, "gap_is_direct": true, "least_direct_gap_eV": 0.89, "density_g_per_cm3": 3.54, "volume_Å3_per_atom": 28.43, "magnetic_order": "ferromagnetic", "kind_of_order_is_decided_in_this_method": false, "net_moment_μB_per_formula_unit": 1.0, "dimensions_of_bonding": 3, "is_polar": false, "nearest_neighbours_Å": {"Ce–S": 2.88, "La–S": 2.9, "K–S": 3.22}, "neighbours": {"K1": "6 S (4 at 3.22 and 2 at 3.24 Å) [KS₆ octahedron, angles 82 to 98°]", "K2": "6 S (4 at 3.22 and 2 at 3.24 Å) [KS₆ octahedron, angles 82 to 98°]", "La": "6 S (2 at 2.90 and 4 at 2.91 Å) [LaS₆ octahedron, angles 85 to 95°]", "Ce": "6 S at 2.88 Å [CeS₆ octahedron, angles 86 to 94°]", "S1": "1 Ce at 2.88 Å, 2 La at 2.90 Å and 3 K (2 at 3.22 and 1 at 3.24 Å)", "S2": "1 Ce at 2.88 Å, 2 La at 2.91 Å and 3 K (2 at 3.22 and 1 at 3.24 Å)"}, "lowest_mixture_of_other_formulas": [{"formula": "KLaS2", "space_group": "R-3m", "share_of_atoms": 0.667, "formation_energy_eV_per_atom": -2.205, "structure_is_from": "the Materials Project"}, {"formula": "KCeS2", "space_group": "R-3m", "share_of_atoms": 0.333, "formation_energy_eV_per_atom": -2.144, "structure_is_from": "the Materials Project"}], "energy_above_that_mixture_meV_per_atom": 0}, "structure": {"cell": {"a": 7.369, "b": 12.765, "c": 7.659, "beta": 108.71}, "sites": [["K", "2a", 0, 0, 0], ["K", "4g", 0, 0.3334, 0], ["La", "4h", 0, 0.1667, 0.5], ["Ce", "2d", 0, 0.5, 0.5], ["S", "4i", 0.24, 0, 0.7113], ["S", "8j", 0.2357, 0.3347, 0.7115]], "relaxed_in": "r²SCAN+rVV10", "before_relaxation": {"source": "a calculated one from the Alexandria database", "space_group": "C2/m", "cell": {"a": 7.404, "b": 12.824, "c": 7.762, "beta": 108.55}, "sites": [["K", "2a", 0, 0, 0], ["K", "4g", 0, 0.3332, 0], ["La", "4h", 0, 0.1666, 0.5], ["Ce", "2d", 0, 0.5, 0.5], ["S", "4i", 0.2393, 0, 0.707], ["S", "8j", 0.234, 0.3351, 0.7073]]}}, "notes_on_the_results": {"notes": ["Through its 6 S, La shares edges with 3 La and 3 Ce. Through its 6 S, Ce shares edges with 6 La. That count leaves out K.", "The magnetic order is undecided, since the lowest states are too close to rank with confidence. The spins lie 7.4 Å or more apart and hardly couple, so they would be paramagnetic at all but the lowest temperatures.", "The band gap is direct, at the zone-boundary point k = (0, 1, 0). Both edges of the gap belong to the majority spin. The valence bands are as high at Γ, to within 0.01 eV. Here k is in the reciprocal axes of the conventional cell.", "Beside the open 4f shell of trivalent Ce, the gap in r²SCAN+rVV10 usually opens at the 4f levels, and one of this size was typically a third of HSE06's in our tests."]}, "run_times": {"relaxation_and_ground_state": ["The learned potential PET-MAD, first guess at the structure, which DFT may not use (12 atoms): 11 s on 4 vCPUs (AMD EPYC).", "r²SCAN+rVV10 single point, 5 runs (12 atoms): from 12 s (36 k-points, light settings) to 37 s (3×3×3 k-mesh, spin-polarised) on 4 vCPUs, summing to 1.7 min.", "r²SCAN+rVV10 single point, 9 runs (spin-polarised): from 10 s (24 atoms, 18 k-points, light settings) to 39 s (24 atoms, 60 k-points) on 16 vCPUs, summing to 2.2 min.", "r²SCAN+rVV10 relaxation (12 atoms, 4×4×4 k-mesh, spin-polarised, 5 steps): 19 s on 16 vCPUs (AMD EPYC).", "r²SCAN+rVV10 single point with band energies, 2 runs (12 atoms, 120 k-points, spin-polarised): 15 s (bands at 17 k-points) and 32 s (bands at 111 k-points) on 16 vCPUs (AMD EPYC).", "Together these used 61 vCPU-minutes."]}}